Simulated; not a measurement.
{"formula": "Y2ZnS4", "space_group": "Fd-3m", "property": "Seebeck coefficient against doping and temperature", "of": {"carriers": "holes"}, "method": {"name": "Boltzmann equation at a constant relaxation time, on r²SCAN's bands with spin–orbit coupling", "program": "The DFT code and BoltzTraP2 26.3.1", "known_error": "In our only tests with gaps over 1 eV in r²SCAN, on three oxides and TiCoSb, whose gaps reach 2.2 eV, it fell short of all 14 measured coefficients, typically by a third."}, "notes": ["BoltzTraP2 interpolated the bands from 38 k-points that symmetry leaves distinct, and misses further points near the edges by about 1 meV.", "Each mass is that of one parabolic band with as many holes and the same conductivity or Seebeck coefficient.", "While one sign of carrier conducts, the coefficient depends on how the relaxation time changes with energy, and not on its length. The second set of values has scattering in proportion to the density of states, which in doped crystals missed measurements by more, nearly always falling short, and sometimes had the wrong sign.", "Doping only moves the Fermi level in the static crystal's bands, which is crude at 10²¹ per cm³. Phonon drag and polarons are left out, and whether the crystal can be so doped or so heated isn't calculated.", "The remaining notes are on the crystal's structure and ground state.", "A real form can lie above another if it is made at high pressure or temperature. DFT can also misrank two forms, as r²SCAN puts rutile above anatase, and hcp Co above bcc."], "caution": "Some of these results are doubtful; see the notes after them.", "values": {"net_doping_per_cm3": [1e+18, 1e+19, 1e+20, 1e+21], "seebeck_coefficient_microvolt_per_K": {"300 K": [561, 364, 185, 68], "600 K": [675, 477, 285, 121], "900 K": [677, 535, 339, 158]}, "seebeck_coefficient_with_scattering_by_density_of_states_microvolt_per_K": {"300 K": [490, 295, 122, 35], "600 K": [597, 400, 211, 67], "900 K": [57, 451, 267, 99]}, "conductivity_over_relaxation_time_1e18_per_ohm_m_s": {"300 K": [0.026, 0.26, 2.5, 23], "600 K": [0.024, 0.24, 2.3, 22], "900 K": [0.023, 0.22, 2.2, 20]}, "undoped_seebeck_coefficient_microvolt_per_K": {"600 K": -533, "900 K": -354}, "undoped_seebeck_coefficient_with_scattering_by_density_of_states_microvolt_per_K": {"600 K": -889, "900 K": -598}, "undoped_conductivity_over_relaxation_time_1e18_per_ohm_m_s": {"600 K": 0.00018, "900 K": 0.01}, "undoped_carriers_of_each_sign_per_cm3": {"600 K": 1600000000000000.0, "900 K": 9.5e+16}, "fermi_level_below_the_valence_band_top_eV": {"300 K": [-0.1, -0.04, 0.03, 0.18], "600 K": [-0.27, -0.15, -0.02, 0.16], "900 K": [-0.46, -0.28, -0.09, 0.13]}, "conductivity_mass_in_electron_masses": {"300 K": [1.1, 1.1, 1.1, 1.2], "600 K": [1.2, 1.2, 1.2, 1.3], "900 K": [1.3, 1.3, 1.3, 1.4]}, "seebeck_mass_in_electron_masses": {"300 K": [1.7, 1.7, 1.8, 2.3], "600 K": [2.0, 2.0, 2.1, 2.3], "900 K": [2.1, 2.1, 2.2, 2.2]}, "highest_power_factor_over_relaxation_time_1e10_W_per_m_K2_s": {"300 K": 11, "600 K": 33, "900 K": 50}, "doping_at_that_power_factor_per_cm3": {"300 K": 6e+20, "600 K": 8e+20, "900 K": 1e+21}, "seebeck_coefficient_at_that_power_factor_microvolt_per_K": {"300 K": 90, "600 K": 133, "900 K": 158}, "with_a_coefficient_of_at_least_100_microvolt_per_K": {"highest_power_factor_over_relaxation_time_1e10_W_per_m_K2_s": {"300 K": 11}, "doping_at_that_power_factor_per_cm3": {"300 K": 5e+20}, "seebeck_coefficient_at_that_power_factor_microvolt_per_K": {"300 K": 100}}, "gap_of_these_bands_eV": 1.06}, "structure": {"origin_choice": 2, "cell": {"a": 10.974}, "sites": [["Y", "16c", 0, 0, 0], ["Zn", "8b", 0.375, 0.375, 0.375], ["S", "32e", 0.2489, 0.2489, 0.2489]], "relaxed_in": "r²SCAN", "starting_structure": "a calculated one from the Materials Project"}, "ground_state": {"method": "r²SCAN", "program": "dft", "energy_above_hull_meV_per_atom": 59, "magnetic_order": "none"}, "notes_on_the_results": {"notes": ["The undoped crystal's own electrons and holes change the coefficient by 10 μV/K or more up to 10¹⁸ per cm³ at 900 K, and the second set's often at heavier doping and lower temperature too. Those values hang on the gap, and on giving electrons and holes the same relaxation time. r²SCAN usually makes a gap too narrow. HSE06 gives these bands a gap of 1.61 eV.", "The bands have a gap of 1.06 eV, against a gap of 1.09 eV without spin–orbit coupling.", "Within 0.3 eV of their top, the valence bands have maxima at Γ (one valley, shared by 2 bands) and at Γ (one valley, 0.09 eV lower).", "The undoped values hang on the gap, and the coefficient above all on the assumption that electrons and holes have the same relaxation time. At 600 and 900 K they hold only for a perfect crystal, since a real one's defects can outnumber so few carriers. At 600 K the coefficient can be tens of μV/K off, since the sums count no state over 18 kT from the Fermi level. At 300 K the gap is too wide for the sums to give them.", "The highest power factor is sought among the dopings of 10¹⁷ to 10²¹ per cm³ that give the coefficient the carriers' own sign, and leave the Fermi level within 0.5 eV of the gap. At 900 K it is still rising at one of those limits. At 300 K its coefficient is under 100 μV/K in size, so the carriers' own conduction of heat would leave a poor thermoelectric.", "The remaining notes are on the crystal's structure and ground state.", "Another structure of this formula, one from the Materials Project in space group Pnma, lies 42 meV per atom below the crystal.", "At its size, the gap in r²SCAN is typically 20 to 40% too narrow, by our tests, and can be under half the real one."]}, "run_times": {"this_property": ["r²SCAN+SOC single point with band energies, 3 runs (14 atoms, 3×3×3 k-mesh): from 8 s (bands at 10 k-points) to 13 s (bands at 42 k-points) on 16 vCPUs (AMD EPYC), summing to 30 s.", "BoltzTraP2, band interpolation and Boltzmann transport (14 atoms, 8 bands, 38 irreducible k-points): 3 s on 4 vCPUs (Intel Xeon).", "BoltzTraP2, band interpolation and search for valleys (14 atoms, 8 bands, 38 irreducible k-points): 3 s on 4 vCPUs (Intel Xeon).", "Together these used 8.4 vCPU-minutes."]}}